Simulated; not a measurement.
{"formula": "CaHfO3", "space_group": "Pnma", "property": "electric field gradients and quadrupole couplings", "method": {"name": "r²SCAN", "program": "dft", "known_error": "In our tests on 74 crystals, 83 quadrupole couplings of various elements lay typically 10% from the measured ones, and within 25% four times in five, though small ones can be far off."}, "notes": ["The gradients are for atoms at rest. Vzz is the tensor's principal value of largest size. A coupling is the size of eQVzz/h, for the isotope's tabulated quadrupole moment Q (Stone, IAEA, INDC(NDS)-0833, 2021). A site's number counts its element's sites in the structure's order.", "Spin–orbit coupling is left out, which can move the gradients at and beside Hf. In our tests it moved some heavy elements' by next to nothing, and Bi's in Bi₂Se₃ by over half.", "The remaining notes are on the crystal's structure and ground state.", "The gap in r²SCAN is typically 20 to 30% too narrow, by our tests."], "structure": {"cell": {"a": 5.734, "b": 7.969, "c": 5.556}, "sites": [["Ca", "4c", 0.0501, 0.25, 0.4873], ["Hf", "4a", 0, 0, 0], ["O", "4c", 0.4618, 0.25, 0.6038], ["O", "8d", 0.2011, 0.5548, 0.6985]], "relaxed_in": "r²SCAN", "starting_structure": "a calculated one from the Materials Project"}, "values": {"sites": {"Ca": {"Vzz_1e21_V_per_m2": -2.51, "asymmetry": 0.25, "isotope": "43Ca", "quadrupole_coupling_size_MHz": 2.47, "highest_NQR_line_MHz": 0.527}, "Hf": {"Vzz_1e21_V_per_m2": 5.24, "asymmetry": 0.53, "isotope": "177Hf", "quadrupole_coupling_size_MHz": 427, "highest_NQR_line_MHz": 88.8}, "O1": {"Vzz_1e21_V_per_m2": -0.53, "asymmetry": 0.01, "Vzz_axis": "at 73° to its shortest bond (to Hf)", "isotope": "17O", "quadrupole_coupling_size_MHz": 0.326, "highest_NQR_line_MHz": 0.098}, "O2": {"Vzz_1e21_V_per_m2": 1.13, "asymmetry": 0.76, "Vzz_axis": "at 85° to its shortest bond (to Hf)", "isotope": "17O", "quadrupole_coupling_size_MHz": 0.7, "highest_NQR_line_MHz": 0.193}}}, "ground_state": {"method": "r²SCAN", "program": "dft", "energy_above_hull_meV_per_atom": 0, "magnetic_order": "none"}, "notes_on_the_results": {"notes": ["By Löwdin's projections, O1's p orbital along the axis of Vzz holds 1.69 electrons, and the two across it 1.67 each on average; O2's p orbital along the axis of Vzz holds 1.67 electrons, and the two across it 1.68 each on average. These counts move charge from anions to cations, so they compare only between sites with like neighbours, and to about 0.03 electron. So small an imbalance says little about the gradient."]}, "run_times": {"this_property": ["r²SCAN single point with electric field gradients (20 atoms, 150 k-points): 30 s on 4 vCPUs (Intel Xeon).", "r²SCAN single point (20 atoms, 150 k-points): 36 s on 4 vCPUs (Intel Xeon).", "Together these used 4.4 vCPU-minutes."]}}